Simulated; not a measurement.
{"formula": "Lu2O2(SO4)", "space_group": "C2/c", "property": "band gap", "method": {"name": "HSE06, without phonons or spin–orbit coupling, but for the values that name the coupling", "program": "dft"}, "notes": ["HSE06's band edges were sought on its k-mesh, at points where the ground state's bands lie at or near their edges, and where its own levels pointed to a narrower gap. So a place that symmetry doesn't fix is usually taken from those bands, and is only rough.", "Coordinates of k are in the reciprocal axes of the conventional cell."], "caution": "The crystal's structure or ground state is in some doubt; see the notes after the results.", "structure": {"cell": {"a": 13.087, "b": 4.11, "c": 7.904, "beta": 108.33}, "sites": [["Lu", "8f", 0.173, 0.0108, 0.0847], ["S", "4e", 0, 0.4441, 0.25], ["O", "8f", -0.0002, 0.2294, 0.4015], ["O", "8f", 0.0968, 0.3532, 0.8006], ["O", "8f", 0.2447, 0.4781, 0.6231]], "relaxed_in": "r²SCAN", "starting_structure": "a guess, made by putting other elements into another crystal's structure, and relaxing or resizing it with learned potentials"}, "values": {"band_gap_eV": 7.27, "gap_type": "indirect", "valence_top_at": "near k = (0.86, 0.25, −0.39)", "conduction_bottom_at": "Γ", "least_direct_gap_eV": 7.32, "least_direct_gap_at": "Γ", "band_gap_with_spin_orbit_eV": 7.2}, "ground_state": {"method": "r²SCAN", "program": "dft", "energy_above_hull_meV_per_atom": 0, "band_gap_eV": 6.05, "magnetic_order": "none"}, "notes_on_the_results": {"notes": ["The gap with spin–orbit coupling is HSE06's, less the 0.07 eV that the coupling takes from the gap in r²SCAN on this structure.", "The remaining notes are on the crystal's structure and ground state.", "Learned potentials relaxed some other structures of this formula and put them higher, and DFT didn't calculate them, so one may still be lower."], "on_the_method": {"known_error": "In our tests on 19 crystals other than halides to which it gave over 6 eV, HSE06 missed the measured gap, mostly an edge of absorption, by 0.65 eV on average, and was usually too narrow."}}, "run_times": {"this_property": ["HSE06 single point with band energies (18 atoms, 30 k-points, bands at 6 k-points): 12 s on 16 vCPUs (AMD EPYC).", "r²SCAN+SOC single point with band energies (18 atoms, 60 k-points, with a search for the band edges over many further k-points): 14 s on 16 vCPUs (AMD EPYC).", "Together these used 6.9 vCPU-minutes.", "Of these, the runs added for a study of the band edges with spin–orbit coupling (methods run: r²SCAN+SOC) used 3.7 vCPU-minutes.", "A calculation may also rest on runs that weren't added for it."]}}